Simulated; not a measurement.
{"material": "amorphous La₀.₇Sc₀.₃O₁.₅ on InGaAs₂", "family": "amorphous insulators on silicon, germanium and other cubic channels", "design": {"channel": "InGaAs2", "host": "La", "guest": "Sc", "share": 0.3, "nitrogen": 0}, "what": "one periodic stack of amorphous La₀.₇Sc₀.₃O₁.₅ and InGaAs₂(001), with two interfaces", "formula": "Ga24In24La35Sc15As40O87", "method": "A stack is periodic, with two abrupt interfaces on InGaAs₂(001), and has no native oxide, interlayer, hydrogen or fixed charge. Both of the channel's faces end in Ga and In. The insulator has just enough extra anions to take the electrons of the faces' cut bonds. The channel is an unstrained, ordered cell of eight atoms, and not a random alloy. The insulator was melted and quenched between the faces by the learned potential PET-MAD, with every mass set to 25 u, under restraints that keep the channel whole, its back bonds free of anions, the anions apart and the film unpolarised. Then r²SCAN relaxed it for up to about eight steps at one k-point, with the channel's inner planes held, and lined up the two sides by the potentials at their atoms. The insulator's edges are medians over 6 cells of the glass alone, which PET-MAD quenched and r²SCAN relaxed. They are from PBE0 with 1/ε∞ of exact exchange, in one snapshot of PET-MAD's zero-point and 300 K vibrations. The channel's edges are HSE06's at r²SCAN's lattice, with the valence edge raised as spin–orbit coupling raises r²SCAN's. The code is our DFT code, but for the channel's lattice and spin–orbit shift and the glass's ε∞, which are VASP's.", "check_against_measurements": {"summary": "This method failed its check, against internal photoemission from one group on 12 channels and photoemission from seven groups on silicon. Between channels, a change in the insulator's conduction edge over the channel's valence edge was 0.68 eV off (root mean square), where 0.5 was allowed and predicting no change gives 0.70. A change of insulator was 0.69 eV off for electrons, against 0.64, and 0.87 for holes, against 0.92. Without silica, both were about twice as far off as predicting no change. Against internal photoemission, the conduction edges of insulators other than silica lay 0.5 eV too low on silicon, on average, and 0.5 eV too high on germanium. Barriers for holes were 0.7 eV too high on average, and Al₂O₃'s and HfO₂'s on silicon 0.9 to 2.3 eV too high. Nine of the alloy channels weren't compared, SiGe among them. The channel's gap, which the barrier for electrons subtracts, is unchecked, as are the density, the permittivity and the bonds.", "properties": {}}, "caveats": ["The potential feels no long-range field, and it sets where the ions near the interface end up, and so the interface's dipole. Melting eight pairs again in r²SCAN moved their mean barriers by up to 0.7 eV, and the standard errors leave that out.", "A stack has a gap if r²SCAN gives it over 0.3 eV at its one k-point. The others are averaged in, and the mean is unsound if they are the majority.", "By our own rule, a cell is partly crystallised if its cations' strongest Bragg peak is over half a perfect crystal's. Glassy ones have 0.15 to 0.4 of it, and some lie between.", "The hybrid's gaps of these glasses can miss those of real films by about 2 eV either way. Silica's is 9.9 eV against a measured 8.9 (Afanas'ev and Stesmans, 2000)."], "this_stack": {"electron_barrier_ev": 3.029, "hole_barrier_ev": 1.624, "r2scan_gap_at_one_k_point_ev": 1.511}, "mean_of_all_stacks": {"electron_barrier_ev": 2.641, "hole_barrier_ev": 2.011, "percent_with_a_gap": 100.0}, "partly_crystallised": false, "strongest_bragg_peak_of_the_cations": 0.378, "mean_atom_of_the_channel_faces": {"bonds_to_insulator_anions": 2.125, "bonds_to_insulator_cations": 0.062, "bonds_along_the_face": 0.0, "share_with_under_four_bonds": 0.0}, "largest_force_left_ev_angstrom": 0.119, "quench_ps": 14.1, "structure_from_learned_potential": {"lattice_angstrom": [[11.782, 0.0, 0.0], [0.0, 11.782, 0.0], [0.0, 0.0, 32.416]], "sites_fractional": [["Ga", 0.9843, 0.9916, 0.4507], ["In", 0.2824, 0.2894, 0.4596], ["Ga", 0.007, 0.4959, 0.4543], ["In", 0.299, 0.7812, 0.4496], ["Ga", 0.4982, 0.9999, 0.451], ["In", 0.6923, 0.2212, 0.4643], ["Ga", 0.5109, 0.4979, 0.4526], ["In", 0.7911, 0.7637, 0.4556], ["As", 0.125, 0.3755, 0.4098], ["As", 0.3841, 0.136, 0.411], ["As", 0.1215, 0.8747, 0.4111], ["As", 0.403, 0.6295, 0.4074], ["As", 0.6178, 0.3682, 0.4087], ["As", 0.8716, 0.137, 0.4141], ["As", 0.6244, 0.8685, 0.4124], ["As", 0.8958, 0.6227, 0.408], ["Ga", 0.9981, 0.2513, 0.3647], ["In", 0.2501, 0.0052, 0.3644], ["Ga", 0.0067, 0.7532, 0.3628], ["In", 0.2551, 0.5058, 0.3636], ["Ga", 0.4991, 0.2513, 0.3623], ["In", 0.7516, 0.0027, 0.365], ["Ga", 0.51, 0.7554, 0.3622], ["In", 0.7526, 0.5006, 0.3636], ["As", 0.1151, 0.125, 0.318], ["As", 0.385, 0.375, 0.318], ["As", 0.1151, 0.625, 0.318], ["As", 0.385, 0.875, 0.318], ["As", 0.6151, 0.125, 0.318], ["As", 0.885, 0.375, 0.318], ["As", 0.6151, 0.625, 0.318], ["As", 0.885, 0.875, 0.318], ["Ga", 0.0, 0.0, 0.2726], ["In", 0.25, 0.25, 0.2726], ["Ga", 0.0, 0.5, 0.2726], ["In", 0.25, 0.75, 0.2726], ["Ga", 0.5, 0.0, 0.2726], ["In", 0.75, 0.25, 0.2726], ["Ga", 0.5, 0.5, 0.2726], ["In", 0.75, 0.75, 0.2726], ["As", 0.1151, 0.375, 0.2272], ["As", 0.385, 0.125, 0.2272], ["As", 0.1151, 0.875, 0.2272], ["As", 0.385, 0.625, 0.2272], ["As", 0.6151, 0.375, 0.2272], ["As", 0.885, 0.125, 0.2272], ["As", 0.6151, 0.875, 0.2272], ["As", 0.885, 0.625, 0.2272], ["Ga", 0.0, 0.25, 0.1817], ["In", 0.25, 0.0, 0.1817], ["Ga", 0.0, 0.75, 0.1817], ["In", 0.25, 0.5, 0.1817], ["Ga", 0.5, 0.25, 0.1817], ["In", 0.75, 0.0, 0.1817], ["Ga", 0.5, 0.75, 0.1817], ["In", 0.75, 0.5, 0.1817], ["As", 0.1151, 0.125, 0.1363], ["As", 0.385, 0.375, 0.1363], ["As", 0.1151, 0.625, 0.1363], ["As", 0.385, 0.875, 0.1363], ["As", 0.6151, 0.125, 0.1363], ["As", 0.885, 0.375, 0.1363], ["As", 0.6151, 0.625, 0.1363], ["As", 0.885, 0.875, 0.1363], ["Ga", 0.0071, 0.9953, 0.0911], ["In", 0.2525, 0.2459, 0.0889], ["Ga", 0.9967, 0.5003, 0.089], ["In", 0.2507, 0.7481, 0.092], ["Ga", 0.504, 0.9997, 0.0914], ["In", 0.7494, 0.2525, 0.0901], ["Ga", 0.5042, 0.4968, 0.0917], ["In", 0.7543, 0.7467, 0.0908], ["As", 0.1152, 0.3752, 0.0399], ["As", 0.3975, 0.1208, 0.0435], ["As", 0.125, 0.8729, 0.0459], ["As", 0.393, 0.6273, 0.0471], ["As", 0.6254, 0.3878, 0.0423], ["As", 0.8856, 0.1214, 0.045], ["As", 0.6249, 0.879, 0.0442], ["As", 0.8797, 0.6224, 0.0415], ["Ga", 0.0199, 0.2179, 0.9998], ["In", 0.278, 0.9743, 0.9968], ["Ga", 0.9982, 0.7539, 0.0015], ["In", 0.279, 0.4895, 0.002], ["Ga", 0.5055, 0.2675, 0.9996], ["In", 0.783, 0.9718, 0.9976], ["Ga", 0.5106, 0.7503, 0.0016], ["In", 0.7184, 0.5448, 0.991], ["O", 0.3707, 0.3235, 0.7373], ["O", 0.8499, 0.3084, 0.6348], ["La", 0.5685, 0.2277, 0.8585], ["O", 0.3441, 0.0147, 0.7132], ["Sc", 0.7802, 0.2896, 0.5769], ["La", 0.0493, 0.8122, 0.6322], ["O", 0.1841, 0.5151, 0.7332], ["O", 0.2621, 0.796, 0.6058], ["O", 0.6851, 0.328, 0.518], ["O", 0.2186, 0.4461, 0.5939], ["La", 0.0051, 0.4391, 0.6092], ["La", 0.3317, 0.975, 0.6429], ["La", 0.3636, 0.1545, 0.7692], ["O", 0.1479, 0.7409, 0.697], ["O", 0.8596, 0.0739, 0.7876], ["La", 0.7685, 0.2681, 0.9471], ["O", 0.528, 0.0144, 0.765], ["Sc", 0.3017, 0.1271, 0.8831], ["Sc", 0.0631, 0.2614, 0.8881], ["La", 0.243, 0.2306, 0.5814], ["O", 0.5369, 0.0211, 0.6343], ["La", 0.1407, 0.4166, 0.7948], ["O", 0.3786, 0.349, 0.981], ["La", 0.8406, 0.9079, 0.7368], ["La", 0.6977, 0.6416, 0.7716], ["La", 0.0249, 0.9906, 0.9352], ["O", 0.7564, 0.4592, 0.9381], ["Sc", 0.7828, 0.4801, 0.5085], ["O", 0.0059, 0.2543, 0.828], ["O", 0.3908, 0.4248, 0.4795], ["O", 0.4642, 0.8297, 0.5656], ["O", 0.7903, 0.5431, 0.7054], ["Sc", 0.0111, 0.16, 0.7695], ["La", 0.4962, 0.4302, 0.7802], ["O", 0.1689, 0.2987, 0.5121], ["O", 0.0631, 0.5702, 0.5002], ["O", 0.6498, 0.835, 0.7153], ["O", 0.5646, 0.7173, 0.8188], ["La", 0.5695, 0.2238, 0.6468], ["O", 0.5346, 0.4288, 0.8634], ["O", 0.3158, 0.5034, 0.8157], ["O", 0.4022, 0.6447, 0.8839], ["O", 0.6684, 0.321, 0.6978], ["La", 0.6076, 0.6499, 0.8861], ["O", 0.666, 0.1682, 0.5867], ["O", 0.3343, 0.0525, 0.5726], ["Sc", 0.3897, 0.4396, 0.6114], ["Sc", 0.0902, 0.5572, 0.9186], ["La", 0.1713, 0.9189, 0.733], ["O", 0.1717, 0.0502, 0.7909], ["O", 0.1396, 0.1222, 0.9882], ["O", 0.3669, 0.287, 0.6414], ["O", 0.1284, 0.8079, 0.7986], ["La", 0.3052, 0.7065, 0.8205], ["La", 0.5436, 0.0274, 0.5586], ["O", 0.063, 0.6809, 0.9583], ["La", 0.7065, 0.1696, 0.7499], ["O", 0.2926, 0.8791, 0.8592], ["Sc", 0.5363, 0.4166, 0.5438], ["O", 0.7597, 0.0475, 0.9399], ["O", 0.8262, 0.4577, 0.5644], ["O", 0.973, 0.2171, 0.9429], ["La", 0.6206, 0.547, 0.6675], ["O", 0.185, 0.9068, 0.9474], ["O", 0.2252, 0.2792, 0.9119], ["O", 0.6671, 0.0524, 0.8391], ["O", 0.5286, 0.5737, 0.7298], ["O", 0.5915, 0.0864, 0.4861], ["Sc", 0.4204, 0.7205, 0.6148], ["O", 0.1064, 0.2511, 0.6344], ["O", 0.1455, 0.6535, 0.8732], ["O", 0.0004, 0.4572, 0.6779], ["O", 0.4131, 0.8506, 0.9736], ["O", 0.0067, 0.6344, 0.5913], ["O", 0.2631, 0.7114, 0.5068], ["O", 0.5758, 0.2121, 0.9531], ["O", 0.5832, 0.8496, 0.8964], ["O", 0.3905, 0.9158, 0.4795], ["La", 0.704, 0.9032, 0.6452], ["O", 0.9183, 0.2118, 0.5517], ["O", 0.5538, 0.2432, 0.7886], ["La", 0.2594, 0.8787, 0.5425], ["O", 0.9848, 0.9096, 0.866], ["O", 0.9122, 0.8675, 0.9772], ["O", 0.0377, 0.8451, 0.5521], ["O", 0.7936, 0.6224, 0.8505], ["O", 0.0071, 0.0306, 0.7254], ["O", 0.2474, 0.5353, 0.9414], ["O", 0.894, 0.2523, 0.731], ["La", 0.2787, 0.7509, 0.9247], ["Sc", 0.9823, 0.6882, 0.5362], ["La", 0.3558, 0.4436, 0.8838], ["O", 0.3998, 0.3321, 0.5566], ["La", 0.9688, 0.7151, 0.8347], ["O", 0.6059, 0.5372, 0.4978], ["O", 0.813, 0.6665, 0.5124], ["O", 0.9095, 0.3887, 0.4792], ["Sc", 0.0057, 0.2457, 0.5018], ["O", 0.5979, 0.6599, 0.9678], ["O", 0.0237, 0.4278, 0.8868], ["La", 0.9901, 0.6212, 0.7214], ["O", 0.7594, 0.0547, 0.6901], ["O", 0.4194, 0.8076, 0.6697], ["O", 0.4392, 0.5647, 0.5645], ["O", 0.7711, 0.2547, 0.8764], ["Sc", 0.841, 0.376, 0.6938], ["O", 0.1397, 0.2616, 0.748], ["O", 0.7032, 0.8992, 0.5637], ["La", 0.5269, 0.9142, 0.8313], ["La", 0.3252, 0.6487, 0.71], ["La", 0.8402, 0.0683, 0.8569], ["La", 0.9663, 0.1171, 0.6614], ["Sc", 0.2653, 0.2238, 0.9673], ["O", 0.1318, 0.0894, 0.8807], ["O", 0.9862, 0.5314, 0.7948], ["O", 0.7012, 0.4547, 0.7919], ["Sc", 0.1431, 0.946, 0.838], ["O", 0.4622, 0.0621, 0.8768], ["O", 0.3709, 0.7976, 0.7579], ["O", 0.8835, 0.8976, 0.4789], ["O", 0.3459, 0.0949, 0.9454], ["O", 0.0334, 0.0797, 0.4945], ["La", 0.2588, 0.5241, 0.5276], ["O", 0.5745, 0.4059, 0.6074], ["O", 0.4058, 0.5702, 0.6507], ["Sc", 0.4846, 0.8923, 0.725], ["O", 0.609, 0.7019, 0.619], ["O", 0.8752, 0.7422, 0.7722], ["O", 0.9067, 0.7947, 0.6836], ["O", 0.1366, 0.9809, 0.6551], ["La", 0.5422, 0.9987, 0.9378], ["La", 0.8909, 0.9881, 0.5481], ["La", 0.2092, 0.3473, 0.6912], ["O", 0.3538, 0.2439, 0.842], ["La", 0.6189, 0.7177, 0.5496], ["La", 0.8401, 0.4308, 0.8403], ["O", 0.8995, 0.9712, 0.6176]]}, "structure_after_r2scan": {"lattice_angstrom": [[11.782, 0.0, 0.0], [0.0, 11.782, 0.0], [0.0, 0.0, 32.416]], "sites_fractional": [["Ga", 0.9791, 0.9877, 0.4501], ["In", 0.2737, 0.2829, 0.46], ["Ga", 0.9974, 0.4883, 0.4538], ["In", 0.2931, 0.7765, 0.4494], ["Ga", 0.4908, 0.9961, 0.4499], ["In", 0.6847, 0.2165, 0.4641], ["Ga", 0.5015, 0.4935, 0.4516], ["In", 0.7839, 0.7583, 0.4553], ["As", 0.12, 0.3715, 0.4091], ["As", 0.3793, 0.1351, 0.4103], ["As", 0.1168, 0.8706, 0.4107], ["As", 0.3987, 0.6284, 0.4063], ["As", 0.6132, 0.3644, 0.4085], ["As", 0.8676, 0.1355, 0.4135], ["As", 0.6189, 0.8644, 0.412], ["As", 0.8921, 0.6212, 0.4072], ["Ga", 0.9949, 0.2487, 0.3649], ["In", 0.2467, 0.0017, 0.3649], ["Ga", 0.004, 0.7506, 0.3628], ["In", 0.2516, 0.5024, 0.3641], ["Ga", 0.4965, 0.2491, 0.3623], ["In", 0.7484, 0.999, 0.3655], ["Ga", 0.5073, 0.7535, 0.3618], ["In", 0.7493, 0.4971, 0.3643], ["As", 0.1151, 0.125, 0.318], ["As", 0.385, 0.375, 0.318], ["As", 0.1151, 0.625, 0.318], ["As", 0.385, 0.875, 0.318], ["As", 0.6151, 0.125, 0.318], ["As", 0.885, 0.375, 0.318], ["As", 0.6151, 0.625, 0.318], ["As", 0.885, 0.875, 0.318], ["Ga", 0.0, 0.0, 0.2726], ["In", 0.25, 0.25, 0.2726], ["Ga", 0.0, 0.5, 0.2726], ["In", 0.25, 0.75, 0.2726], ["Ga", 0.5, 0.0, 0.2726], ["In", 0.75, 0.25, 0.2726], ["Ga", 0.5, 0.5, 0.2726], ["In", 0.75, 0.75, 0.2726], ["As", 0.1151, 0.375, 0.2272], ["As", 0.385, 0.125, 0.2272], ["As", 0.1151, 0.875, 0.2272], ["As", 0.385, 0.625, 0.2272], ["As", 0.6151, 0.375, 0.2272], ["As", 0.885, 0.125, 0.2272], ["As", 0.6151, 0.875, 0.2272], ["As", 0.885, 0.625, 0.2272], ["Ga", 0.0, 0.25, 0.1817], ["In", 0.25, 0.0, 0.1817], ["Ga", 0.0, 0.75, 0.1817], ["In", 0.25, 0.5, 0.1817], ["Ga", 0.5, 0.25, 0.1817], ["In", 0.75, 0.0, 0.1817], ["Ga", 0.5, 0.75, 0.1817], ["In", 0.75, 0.5, 0.1817], ["As", 0.1151, 0.125, 0.1363], ["As", 0.385, 0.375, 0.1363], ["As", 0.1151, 0.625, 0.1363], ["As", 0.385, 0.875, 0.1363], ["As", 0.6151, 0.125, 0.1363], ["As", 0.885, 0.375, 0.1363], ["As", 0.6151, 0.625, 0.1363], ["As", 0.885, 0.875, 0.1363], ["Ga", 0.0049, 0.997, 0.0911], ["In", 0.2495, 0.2478, 0.0887], ["Ga", 0.9952, 0.5006, 0.0889], ["In", 0.2494, 0.7493, 0.0917], ["Ga", 0.5029, 1.0, 0.0912], ["In", 0.7474, 0.2544, 0.0898], ["Ga", 0.5014, 0.4988, 0.0915], ["In", 0.7524, 0.7482, 0.0907], ["As", 0.1098, 0.3747, 0.0405], ["As", 0.3911, 0.119, 0.0451], ["As", 0.1209, 0.8744, 0.0469], ["As", 0.3883, 0.6258, 0.0468], ["As", 0.6212, 0.3894, 0.0435], ["As", 0.8817, 0.1202, 0.0458], ["As", 0.6202, 0.8778, 0.0447], ["As", 0.8778, 0.6224, 0.0431], ["Ga", 0.0151, 0.2159, 0.9995], ["In", 0.27, 0.9749, 0.9961], ["Ga", 0.9962, 0.7549, 0.0026], ["In", 0.2721, 0.4883, 0.0014], ["Ga", 0.4982, 0.2654, 0.0025], ["In", 0.7786, 0.9706, 0.9983], ["Ga", 0.5051, 0.7493, 0.0014], ["In", 0.7164, 0.5464, 0.9921], ["O", 0.355, 0.3166, 0.7355], ["O", 0.8307, 0.2992, 0.6331], ["La", 0.5575, 0.2291, 0.8576], ["O", 0.3307, 0.0078, 0.7124], ["Sc", 0.767, 0.2807, 0.5745], ["La", 0.035, 0.8057, 0.631], ["O", 0.1676, 0.5085, 0.7318], ["O", 0.2469, 0.7913, 0.6046], ["O", 0.6729, 0.3233, 0.5164], ["O", 0.2037, 0.44, 0.5916], ["La", 0.9904, 0.4318, 0.6081], ["La", 0.3174, 0.9692, 0.6419], ["La", 0.3471, 0.1485, 0.7687], ["O", 0.1312, 0.735, 0.696], ["O", 0.8442, 0.0669, 0.7853], ["La", 0.7603, 0.2654, 0.9466], ["O", 0.5153, 0.0088, 0.7641], ["Sc", 0.2917, 0.1249, 0.8834], ["Sc", 0.0548, 0.2571, 0.8875], ["La", 0.228, 0.2235, 0.58], ["O", 0.523, 0.0142, 0.6323], ["La", 0.1289, 0.4141, 0.7944], ["O", 0.372, 0.3468, 0.9832], ["La", 0.8289, 0.9023, 0.7352], ["La", 0.6777, 0.643, 0.7683], ["La", 0.0124, 0.9882, 0.9336], ["O", 0.7662, 0.4569, 0.9424], ["Sc", 0.7712, 0.473, 0.507], ["O", 0.9862, 0.2407, 0.8282], ["O", 0.3791, 0.4213, 0.4768], ["O", 0.4486, 0.8224, 0.5644], ["O", 0.7715, 0.5348, 0.7039], ["Sc", 0.9918, 0.1594, 0.7673], ["La", 0.4789, 0.4241, 0.777], ["O", 0.1555, 0.2932, 0.5102], ["O", 0.0501, 0.561, 0.5001], ["O", 0.6355, 0.8253, 0.7153], ["O", 0.5522, 0.7179, 0.8186], ["La", 0.5578, 0.2158, 0.6441], ["O", 0.5233, 0.4279, 0.8696], ["O", 0.304, 0.504, 0.8134], ["O", 0.3899, 0.6442, 0.8839], ["O", 0.6502, 0.3132, 0.697], ["La", 0.5963, 0.6476, 0.8852], ["O", 0.6498, 0.1619, 0.5832], ["O", 0.3186, 0.0451, 0.5709], ["Sc", 0.3739, 0.4327, 0.6096], ["Sc", 0.0782, 0.5543, 0.9189], ["La", 0.1573, 0.9134, 0.7327], ["O", 0.1682, 0.0446, 0.7903], ["O", 0.1349, 0.1218, 0.9894], ["O", 0.3514, 0.278, 0.6384], ["O", 0.1168, 0.8054, 0.7982], ["La", 0.2959, 0.7063, 0.8204], ["La", 0.528, 0.0175, 0.5569], ["O", 0.0604, 0.6735, 0.9616], ["La", 0.6869, 0.1594, 0.7486], ["O", 0.2809, 0.8784, 0.86], ["Sc", 0.5214, 0.4102, 0.5426], ["O", 0.7533, 0.0439, 0.941], ["O", 0.8172, 0.4483, 0.5623], ["O", 0.9665, 0.2146, 0.9428], ["La", 0.6031, 0.5386, 0.6658], ["O", 0.1708, 0.9046, 0.9491], ["O", 0.2172, 0.2747, 0.9125], ["O", 0.6579, 0.0539, 0.8391], ["O", 0.5111, 0.568, 0.728], ["O", 0.5839, 0.0814, 0.4846], ["Sc", 0.4046, 0.7143, 0.6137], ["O", 0.0901, 0.245, 0.6324], ["O", 0.132, 0.6545, 0.8748], ["O", 0.9818, 0.4486, 0.6767], ["O", 0.4064, 0.8487, 0.9743], ["O", 0.991, 0.6274, 0.5909], ["O", 0.2509, 0.7056, 0.5049], ["O", 0.5698, 0.2069, 0.9572], ["O", 0.573, 0.8473, 0.8962], ["O", 0.3821, 0.913, 0.4776], ["La", 0.689, 0.893, 0.6442], ["O", 0.902, 0.2005, 0.5483], ["O", 0.5389, 0.2392, 0.7878], ["La", 0.2414, 0.8733, 0.5415], ["O", 0.9732, 0.9093, 0.8653], ["O", 0.9062, 0.8645, 0.9785], ["O", 0.0226, 0.8377, 0.5504], ["O", 0.7891, 0.619, 0.8552], ["O", 0.9948, 0.0286, 0.7245], ["O", 0.236, 0.5298, 0.9413], ["O", 0.8762, 0.2479, 0.7305], ["La", 0.2671, 0.7495, 0.9249], ["Sc", 0.9691, 0.6801, 0.5357], ["La", 0.3405, 0.4427, 0.8825], ["O", 0.3834, 0.3268, 0.5534], ["La", 0.9566, 0.7149, 0.8342], ["O", 0.5942, 0.5323, 0.4966], ["O", 0.8018, 0.6601, 0.5108], ["O", 0.8978, 0.3814, 0.477], ["Sc", 0.9938, 0.2372, 0.4998], ["O", 0.5947, 0.6585, 0.9687], ["O", 0.0282, 0.4238, 0.8831], ["La", 0.9737, 0.6136, 0.7204], ["O", 0.7417, 0.0458, 0.6888], ["O", 0.4069, 0.8014, 0.6684], ["O", 0.4245, 0.5565, 0.5629], ["O", 0.759, 0.2569, 0.8768], ["Sc", 0.8221, 0.3681, 0.6921], ["O", 0.1239, 0.2587, 0.748], ["O", 0.6887, 0.891, 0.5608], ["La", 0.5176, 0.9158, 0.8312], ["La", 0.3083, 0.6426, 0.709], ["La", 0.8352, 0.0738, 0.854], ["La", 0.9523, 0.109, 0.6592], ["Sc", 0.2596, 0.2227, 0.9674], ["O", 0.1225, 0.0868, 0.8802], ["O", 0.9727, 0.5278, 0.7943], ["O", 0.682, 0.4584, 0.7933], ["Sc", 0.1333, 0.9441, 0.8374], ["O", 0.4525, 0.0624, 0.877], ["O", 0.3565, 0.7918, 0.7565], ["O", 0.8732, 0.8959, 0.476], ["O", 0.3375, 0.091, 0.9461], ["O", 0.0303, 0.0722, 0.4938], ["La", 0.2457, 0.5159, 0.5259], ["O", 0.5583, 0.3986, 0.6053], ["O", 0.3869, 0.5632, 0.649], ["Sc", 0.4691, 0.886, 0.7241], ["O", 0.5934, 0.6938, 0.6176], ["O", 0.8587, 0.7375, 0.7717], ["O", 0.8914, 0.7889, 0.6821], ["O", 0.1208, 0.9773, 0.6529], ["La", 0.5362, 0.9966, 0.9371], ["La", 0.8742, 0.9807, 0.5466], ["La", 0.1928, 0.3403, 0.6901], ["O", 0.3397, 0.2441, 0.8419], ["La", 0.6044, 0.7103, 0.5485], ["La", 0.8276, 0.4319, 0.8392], ["O", 0.8833, 0.963, 0.6156]]}, "definitions": "The barrier for holes is the channel's valence edge less the insulator's, and that for electrons is the insulator's conduction edge less the channel's. By our own rule, the glass's valence edge passes over one filled level for every 20 anions, which in oxides usually puts it 0.2 to 0.7 eV under the highest, and with nitrogen can put it further. Its conduction edge passes over up to as many empty levels that are spread over fewer than ten atoms.", "run_times": ["r²SCAN and HSE06 on the channel's crystal in our DFT code (8 atoms): 279 s on 16 vCPUs (AMD EPYC).", "melt, quench and vibrations of the glass with PET-MAD, 6 runs (100 atoms): 1,691 to 1,967 s each on 4 vCPUs (AMD EPYC).", "r²SCAN relaxation of the glass in our DFT code, 6 runs (100 atoms): 163 to 811 s each on 16 vCPUs (AMD EPYC, Intel Xeon).", "levels of the glass in our DFT code, once with HSE06 and twice with dielectric-dependent PBE0, 6 runs (100 atoms): 260 to 1,423 s each on 16 vCPUs (AMD EPYC, Intel Xeon).", "melt and quench of the insulator on the channel with PET-MAD, 10 runs (225 atoms): 645 to 1,132 s each on 16 vCPUs (AMD EPYC, Intel Xeon).", "r²SCAN relaxation of the stack in our DFT code, 10 runs (225 atoms): 244 to 1,208 s each on 16 vCPUs (AMD EPYC, Intel Xeon)."]}